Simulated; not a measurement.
{"material": "amorphous HfO₂", "defect": "interstitial H", "method": "These results are calculated by density functional theory, in the hybrid HSE06 unless a key names another functional. The film is modelled by 6 periodic cells, with no surface, which were chosen from 12 for a low energy and a wide gap. First the learned potential PET-MAD-S 1.6 quenched them from the melt at about 70 K/ps, with springs to keep hot anions from pairing. r²SCAN then aged each by keeping whichever of over 100 local disturbances lowered it, and r²SCAN+rVV10 relaxed it to zero stress. Plain r²SCAN then relaxed its atoms once more. Each site is a random hollow of a cell. The film only relaxes about the defect, and isn't melted or annealed with it, so an impurity that was there during growth may be bonded otherwise. The search can move the defect by a bond or more, and to another place at each charge. Our plane-wave PAW DFT code relaxed each charge at fixed volume and spin, first in r²SCAN (500 eV) from distorted starts and from the neighbouring charges' structures, and then in HSE06 (450 eV) from the best of those, at Γ. Spin–orbit coupling and zero-point motion are left out. Charged cells have Kumagai and Oba's correction, and vertical levels that of Gake et al., both in our own code, with the film's dielectric constants from perturbation theory in r²SCAN, at Γ in one to three of its cells.", "known_error": "In our tests, mostly on vacancies, H and main-group guests in oxides and nitrides, a site's thermodynamic level in HSE06 moved by 0.05 eV in VASP at the same structures (root mean square), by 0.2 in a cell four times as large, and by 0.2 with 60% more starts, which moved a mean of six sites by 0.1. Most hardly moved, and a few by 1 eV or more. Those starts moved HSE06's vertical levels by 0.4 eV, and formation energies in both HSE06 and r²SCAN by 0.2, apart from two sites in Si₃N₄. Where we compared them, HSE06's gaps of such cells lay from about 1.5 eV under measured ones (SiO₂ and AlN) to about 1 over (Nb₂O₅), so whether a level near an edge is in a real film's gap isn't settled.", "check_against_measurements": "In HSE06, eleven vertical levels in amorphous oxides were 0.9 eV from measured absorption, photoemission and detrapping energies (root mean square), which misses our bar of 0.6, though an absorption also has the attraction that these leave out. The error in a change was 1.2 eV, against 2.1 for predicting none. HSE06's thermodynamic levels in two silicate glasses failed against redox potentials in melts: under 80% of pairs were in order, and changes were worse than predicting none. A melt compensates each charge and these cells don't, and the errors follow the defect's charge, by about 1 eV for each unit.", "definitions": "A level is the Fermi level at which two relaxed charges are equal in energy, whatever barrier lies between them. A vertical level keeps the atoms of its first charge, and has no attraction between electron and hole. Each method's edges are its own highest filled and lowest empty levels of the same cell with nothing added. They can be tail states, and they and the film's own traps can lie on the miscoordinated atoms that a fast quench leaves. U is the level at which a charge gains an electron less that at which it loses one. It is given only at sites where every carrier is on or beside the defect, so its mean needn't be the difference of the mean levels. A carrier counts as spread if under about half of it lies in a sphere of 15 atoms' volume. So small a cell can't hold a shallow, hydrogen-like state. A state with no unpaired electron is spin-restricted. Each method has its own state of each charge, which is the lowest that it found, except that one with a spread carrier has to be 0.7 eV lower to count, and one with a carrier trapped elsewhere 0.5 eV. Charges that weren't tried can be lower, as the film itself can trap further carriers. A bond is any contact within 0.45 Å of the covalent radii's sum that no third atom bridges at over 80°. Formation energies have the Fermi level at the method's own valence edge, and exchange atoms with H₂ molecules. They leave out what the glass itself gained, where undoing the defect shows a gain. An atom's spin or share is that in its Voronoi cell.", "charges_tried": ["+1", "0", "−1"], "site": "2 of 12", "caution": "Some of these results are doubtful; see the notes after them.", "place_angstrom": [3.55, 9.27, 4.47], "the_host_cells_atoms_by_number_of_bonds_in_r2scan": {"Hf": {"6": 9, "7": 20, "8": 6, "9": 1}, "O": {"2": 1, "3": 37, "4": 32, "5": 2}}, "structure_before_relaxing_made_from_the_r2scan_host": {"lattice_angstrom": [[10.716, 0.198, -0.135], [0.195, 10.856, 0.181], [-0.131, 0.181, 10.721]], "positions_angstrom": {"Hf1": [1.67, 3.96, 5.41], "Hf2": [6.84, 9.04, 3.73], "Hf3": [1.4, 0.49, 5.13], "Hf4": [10.37, 1.7, 2.47], "Hf5": [6.75, 5.89, 2.44], "Hf6": [5.94, 1.47, 8.75], "Hf7": [9.3, 11.17, 10.78], "Hf8": [10.06, 5.91, 7.61], "Hf9": [9.34, 3.9, 4.69], "Hf10": [2.89, 4.46, 9.14], "Hf11": [5.9, 4.32, 7.35], "Hf12": [5.94, 4.17, 10.67], "Hf13": [2.96, 1.64, 7.52], "Hf14": [10.06, 9.2, 4.92], "Hf15": [5.26, 6.97, 9.06], "Hf16": [3.14, 9.58, 9.57], "Hf17": [7.66, 6.71, 5.67], "Hf18": [6.6, 9.41, 0.5], "Hf19": [2.44, 4.19, 1.81], "Hf20": [4.82, 9.37, 6.46], "Hf21": [9.97, 4.2, 0.06], "Hf22": [1.61, 8.99, 2.24], "Hf23": [10.19, 6.52, 2.88], "Hf24": [7.77, 9.19, 8.01], "Hf25": [6.88, 1.93, 2.2], "Hf26": [0.23, 10.12, 8.13], "Hf27": [4.4, 6.13, 4.87], "Hf28": [4.11, 7.13, 1.28], "Hf29": [2.0, 7.46, 6.84], "Hf30": [1.72, 1.21, 0.14], "Hf31": [8.98, 7.84, 10.76], "Hf32": [9.47, 2.66, 7.6], "Hf33": [4.57, 2.64, 4.63], "Hf34": [1.31, 6.86, 10.36], "Hf35": [4.22, 10.75, 2.73], "Hf36": [7.54, 0.67, 5.51], "O37": [5.91, 6.32, 6.53], "O38": [1.08, 9.46, 6.24], "O39": [8.3, 10.36, 4.19], "O40": [10.89, 7.74, 1.1], "O41": [1.42, 5.94, 8.25], "O42": [3.9, 3.96, 0.49], "O43": [8.36, 4.91, 6.44], "O44": [4.77, 8.72, 10.52], "O45": [1.63, 2.27, 1.87], "O46": [2.92, 12.92, 5.52], "O47": [9.86, 4.17, 8.78], "O48": [5.77, 6.01, 0.48], "O49": [3.08, 4.05, 3.8], "O50": [10.38, 2.18, 0.23], "O51": [2.34, 2.45, 9.4], "O52": [8.77, 2.79, 3.06], "O53": [10.02, 6.48, 9.68], "O54": [5.26, 10.09, 4.49], "O55": [4.22, 5.5, 7.98], "O56": [8.57, 6.46, 1.55], "O57": [6.48, 1.84, 4.32], "O58": [3.57, 8.38, 7.98], "O59": [6.67, 10.97, 7.29], "O60": [7.33, 10.84, 9.79], "O61": [0.13, 5.08, 4.43], "O62": [7.0, 8.8, 5.87], "O63": [0.42, 2.4, 4.34], "O64": [8.83, 2.14, 5.75], "O65": [1.35, 4.74, 10.56], "O66": [10.68, 10.97, 4.02], "O67": [6.36, 8.0, 1.96], "O68": [7.37, 2.75, 7.96], "O69": [8.59, 9.35, 1.06], "O70": [3.64, 8.67, 2.54], "O71": [2.53, 3.62, 7.25], "O72": [4.54, 1.8, 2.78], "O73": [8.55, 0.98, 1.52], "O74": [10.65, 4.05, 6.44], "O75": [2.51, 5.83, 5.66], "O76": [3.22, 0.0, 0.67], "O77": [6.55, 5.36, 8.98], "O78": [4.63, 5.95, 2.85], "O79": [8.79, 7.82, 4.11], "O80": [1.26, 8.44, 8.75], "O81": [4.18, 0.38, 8.78], "O82": [0.54, 10.55, 1.32], "O83": [3.32, 10.74, 6.54], "O84": [2.19, -0.24, 3.37], "O85": [8.21, 5.38, 3.88], "O86": [5.37, 4.34, 5.25], "O87": [2.31, 6.24, 1.68], "O88": [6.34, 3.89, 2.11], "O89": [6.27, 7.04, 4.18], "O90": [4.9, 2.24, 6.76], "O91": [5.87, 8.63, 8.04], "O92": [10.81, 4.87, 1.8], "O93": [6.27, 1.91, 0.17], "O94": [0.72, 1.14, 7.0], "O95": [8.09, 4.01, 0.23], "O96": [6.27, 10.57, 2.16], "O97": [10.72, 7.36, 6.23], "O98": [2.37, 8.43, 0.4], "O99": [3.75, 7.97, 5.53], "O100": [9.25, 10.14, 6.7], "O101": [8.51, 7.34, 7.49], "O102": [0.61, 8.02, 3.7], "O103": [9.55, 9.42, 9.36], "O104": [4.92, 3.32, 8.99], "O105": [7.22, 8.08, 9.89], "O106": [3.35, 6.57, 10.04], "O107": [1.63, 10.9, 9.43], "O108": [9.58, 1.03, 8.72], "H109": [3.55, 9.27, 4.47]}}, "gap_in_hse06_ev": 5.43, "gap_in_r2scan_ev": 4.33, "levels": [{"charges": "+1/0", "above_valence_edge_in_hse06_ev": 4.0, "below_conduction_edge_in_hse06_ev": 1.43, "above_valence_edge_in_r2scan_ev": 3.29, "notes_on_hse06": ["Here a carrier lies mainly on the film's atoms beyond the defect's first neighbours at charge 0, in a trap that the film has anyway or that the defect made."]}, {"charges": "0/−1", "above_valence_edge_in_hse06_ev": 3.2, "below_conduction_edge_in_hse06_ev": 2.23, "above_valence_edge_in_r2scan_ev": 2.33, "notes_on_hse06": ["Here a carrier lies mainly on the film's atoms beyond the defect's first neighbours at charge 0, in a trap that the film has anyway or that the defect made."]}, {"charges": "+1/−1", "above_valence_edge_in_hse06_ev": 3.6, "below_conduction_edge_in_hse06_ev": 1.83, "above_valence_edge_in_r2scan_ev": 2.81}], "vertical_levels": [{"from_charge": "−1", "to_charge": "0", "above_valence_edge_in_hse06_ev": 0.28, "below_conduction_edge_in_hse06_ev": 5.15}], "gained_by_the_glass_itself_in_hse06_ev": 0.32, "gained_by_the_glass_itself_in_r2scan_ev": 0.23, "states_in_hse06": [{"charge": "+1", "unpaired_electrons": 0, "carriers": "on or beside the defect", "lowest_of_the_charges_tried_at_fermi_levels": "below 3.60 eV", "correction_included_in_hse06_ev": 0.1, "bonds_of_the_added_H": "O at 1.00 Å", "other_minima": [{"uncorrected_energy_over_this_in_hse06_ev": 0.16, "unpaired_electrons": 0}], "unpaired_electrons_tried_in_either_method": [0], "starts": {"HSE06": 2, "r²SCAN": 33}, "largest_force_ev_per_angstrom": 0.03, "relaxed_positions_of_atoms_that_moved_over_0.15_angstrom": {"O97": [10.78, 7.2, 6.09], "H109": [0.23, 6.35, 5.48]}}, {"charge": "0", "unpaired_electrons": 1, "carriers": "some trapped elsewhere in the film", "bonds_of_the_added_H": "O at 0.96 Å", "atoms_with_most_spin": [{"atom": "Hf18", "spin": 0.3, "from_the_added_atom_angstrom": 6.7, "bonds": "O at 2.04, O at 2.04, O at 2.04, O at 2.06, O at 2.12, O at 2.20 Å"}, {"atom": "Hf16", "spin": 0.27, "from_the_added_atom_angstrom": 5.3, "bonds": "O at 2.01, O at 2.04, O at 2.11, O at 2.11, O at 2.12, O at 2.12 Å"}], "other_minima": [{"uncorrected_energy_over_this_in_hse06_ev": 0.35, "unpaired_electrons": 1}, {"uncorrected_energy_over_this_in_hse06_ev": 0.86, "unpaired_electrons": 1}], "unpaired_electrons_tried_in_either_method": [1], "starts": {"HSE06": 3, "r²SCAN": 35}, "largest_force_ev_per_angstrom": 0.037, "relaxed_positions_of_atoms_that_moved_over_0.15_angstrom": {"Hf1": [1.94, 4.19, 5.34], "Hf2": [7.07, 9.27, 3.77], "Hf4": [10.26, 1.57, 2.5], "Hf5": [6.87, 6.13, 2.54], "Hf6": [6.02, 1.61, 8.98], "Hf7": [9.08, 11.18, 10.78], "Hf9": [9.56, 3.96, 4.62], "Hf10": [2.78, 4.42, 9.38], "Hf11": [5.04, 4.29, 7.29], "Hf12": [5.8, 4.26, 10.79], "Hf13": [2.74, 1.59, 7.71], "Hf14": [10.11, 9.06, 5.09], "Hf15": [5.18, 7.2, 8.9], "Hf16": [3.55, 9.92, 10.02], "Hf17": [7.71, 6.66, 5.81], "Hf19": [1.9, 4.16, 1.74], "Hf20": [4.78, 9.63, 6.53], "Hf21": [9.76, 4.2, -0.06], "Hf23": [10.19, 6.66, 2.79], "Hf24": [7.89, 9.19, 7.76], "Hf25": [6.95, 1.76, 2.52], "Hf26": [0.35, 10.01, 8.23], "Hf27": [4.52, 6.45, 5.19], "Hf28": [4.04, 6.95, 1.37], "Hf30": [1.25, 1.09, -0.01], "Hf31": [8.88, 7.81, 10.57], "Hf32": [9.78, 2.46, 7.54], "Hf33": [4.75, 3.66, 3.47], "Hf36": [7.07, 1.51, 5.86], "O37": [6.18, 5.48, 6.1], "O39": [7.56, 11.25, 4.33], "O40": [10.82, 7.76, 0.97], "O42": [3.72, 3.99, 0.75], "O43": [8.82, 5.03, 6.27], "O44": [4.8, 8.43, 10.63], "O45": [1.34, 2.17, 1.69], "O46": [2.87, 13.0, 5.68], "O47": [9.84, 4.06, 8.67], "O48": [5.77, 6.0, 0.77], "O49": [2.73, 3.8, 3.48], "O50": [9.97, 2.19, 0.32], "O51": [1.94, 2.54, 9.4], "O55": [4.03, 6.22, 7.4], "O57": [6.33, 2.74, 4.45], "O58": [3.81, 8.77, 8.25], "O59": [6.55, 10.66, 7.1], "O61": [0.34, 5.05, 4.22], "O62": [8.04, 8.78, 5.66], "O63": [0.42, 2.24, 4.29], "O64": [8.89, 2.34, 5.74], "O65": [1.17, 4.74, 10.51], "O66": [10.56, 10.83, 4.12], "O67": [6.39, 8.08, 2.13], "O68": [7.79, 2.02, 7.98], "O69": [8.54, 9.27, 0.94], "O71": [2.98, 3.69, 7.42], "O72": [4.69, 1.75, 2.77], "O73": [8.51, 0.74, 1.73], "O74": [11.0, 3.98, 6.38], "O75": [2.43, 6.11, 5.42], "O76": [2.93, 0.07, 0.77], "O77": [5.93, 5.36, 8.88], "O78": [4.7, 5.83, 3.15], "O79": [8.94, 8.23, 3.55], "O80": [1.16, 8.23, 8.69], "O81": [4.25, 0.62, 8.74], "O82": [0.38, 10.48, 1.3], "O83": [3.29, 10.91, 6.53], "O85": [8.43, 5.64, 3.88], "O86": [4.21, 4.33, 5.33], "O89": [6.34, 7.32, 4.39], "O90": [5.46, 2.32, 6.97], "O91": [6.11, 8.05, 7.21], "O92": [10.57, 4.89, 1.67], "O93": [6.46, 2.05, 0.23], "O95": [7.89, 4.35, -0.08], "O99": [3.66, 8.19, 5.67], "O100": [9.46, 10.27, 6.87], "O101": [8.59, 7.22, 7.61], "O104": [4.71, 3.32, 9.22], "O105": [7.08, 8.18, 9.64], "O106": [3.35, 6.41, 10.03], "O107": [1.98, 10.88, 9.2], "O108": [10.16, 1.01, 9.07], "H109": [3.8, 12.81, 5.54]}}, {"charge": "−1", "unpaired_electrons": 0, "lowest_of_the_charges_tried_at_fermi_levels": "above 3.60 eV", "correction_included_in_hse06_ev": 0.12, "bonds_of_the_added_H": "Hf at 1.88, Hf at 2.03 Å", "other_minima": [{"uncorrected_energy_over_this_in_hse06_ev": 0.23, "unpaired_electrons": 0}], "unpaired_electrons_tried_in_either_method": [0], "starts": {"HSE06": 2, "r²SCAN": 23}, "largest_force_ev_per_angstrom": 0.044, "relaxed_positions_of_atoms_that_moved_over_0.15_angstrom": {"Hf1": [1.95, 4.1, 5.38], "Hf2": [7.06, 9.26, 3.73], "Hf3": [1.54, 0.56, 5.1], "Hf4": [10.31, 1.52, 2.53], "Hf5": [6.85, 6.12, 2.53], "Hf6": [6.03, 1.6, 9.01], "Hf8": [10.19, 5.83, 7.57], "Hf9": [9.56, 3.95, 4.58], "Hf10": [2.81, 4.46, 9.43], "Hf11": [5.05, 4.3, 7.29], "Hf12": [5.81, 4.26, 10.8], "Hf13": [3.05, 1.69, 7.7], "Hf14": [10.13, 9.12, 5.07], "Hf15": [5.22, 7.19, 8.94], "Hf16": [3.22, 9.71, 9.8], "Hf19": [1.9, 4.17, 1.77], "Hf20": [4.82, 9.6, 6.49], "Hf21": [9.77, 4.15, -0.06], "Hf23": [10.16, 6.65, 2.8], "Hf24": [7.9, 9.16, 7.75], "Hf25": [6.97, 1.76, 2.49], "Hf27": [4.5, 6.42, 5.18], "Hf28": [4.04, 7.04, 1.39], "Hf29": [2.14, 7.49, 6.91], "Hf30": [1.35, 1.1, -0.02], "Hf31": [8.86, 7.79, 10.56], "Hf32": [9.77, 2.46, 7.47], "Hf33": [4.74, 3.62, 3.48], "Hf35": [4.1, 10.8, 2.93], "Hf36": [7.02, 1.5, 5.85], "O37": [6.19, 5.46, 6.07], "O38": [1.23, 9.44, 6.27], "O39": [7.52, 11.25, 4.3], "O40": [10.79, 7.74, 0.97], "O42": [3.73, 4.01, 0.74], "O43": [8.82, 5.05, 6.24], "O44": [4.77, 8.61, 10.62], "O45": [1.4, 2.16, 1.67], "O46": [2.71, 13.07, 6.01], "O47": [9.85, 4.05, 8.68], "O48": [5.75, 6.05, 0.72], "O49": [2.73, 3.73, 3.5], "O50": [10.0, 2.17, 0.33], "O51": [2.03, 2.56, 9.38], "O54": [5.25, 9.92, 4.51], "O55": [4.11, 6.23, 7.39], "O56": [8.51, 6.51, 1.43], "O57": [6.3, 2.74, 4.47], "O58": [3.86, 8.66, 8.17], "O59": [6.57, 10.64, 7.08], "O61": [0.33, 5.06, 4.22], "O62": [8.03, 8.77, 5.63], "O64": [8.83, 2.35, 5.69], "O65": [1.17, 4.74, 10.52], "O66": [10.5, 10.88, 4.17], "O68": [7.7, 2.08, 7.89], "O69": [8.5, 9.24, 0.93], "O71": [3.04, 3.86, 7.48], "O72": [4.78, 1.8, 2.59], "O73": [8.53, 0.7, 1.73], "O74": [10.97, 3.99, 6.4], "O75": [2.43, 6.08, 5.48], "O76": [2.96, -0.01, 0.67], "O77": [5.93, 5.33, 8.9], "O78": [4.68, 5.82, 3.14], "O79": [8.94, 8.24, 3.53], "O80": [1.4, 8.43, 8.82], "O81": [4.39, 0.41, 8.99], "O82": [0.4, 10.44, 1.19], "O83": [3.35, 10.87, 6.71], "O84": [1.88, -0.27, 3.17], "O85": [8.42, 5.64, 3.85], "O86": [4.22, 4.32, 5.34], "O89": [6.33, 7.31, 4.36], "O90": [5.23, 2.2, 7.05], "O91": [6.14, 8.03, 7.2], "O92": [10.58, 4.88, 1.66], "O93": [6.51, 2.07, 0.24], "O94": [0.53, 1.03, 6.9], "O95": [7.9, 4.36, -0.07], "O99": [3.66, 8.19, 5.63], "O100": [9.43, 10.23, 6.85], "O101": [8.58, 7.19, 7.61], "O104": [4.72, 3.28, 9.24], "O105": [7.06, 8.18, 9.63], "O107": [1.97, 11.03, 9.09], "O108": [10.1, 1.04, 9.02], "H109": [3.58, 11.72, 4.49]}}], "notes_on_the_results": {"caution": ["This cell began to crystallise in the search, at one charge or more, by the strength of its Bragg reflections. So its levels and bonds needn't be an amorphous film's, and its searched states are given no formation energy."]}}